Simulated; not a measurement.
{"formula": "CuFe2I6Br2", "space_group": "P-1", "property": "magnetic ground state among collinear orders", "method": {"name": "r²SCAN+U+rVV10 (U = 3 eV on Cu and 2.5 eV on Fe)", "program": "dft", "known_error": "On oxides and halides with a U in our tests, it told rightly whether a magnet has a net moment or is an antiferromagnet in 158 of 184, missed measured ordered moments by 0.3 μB on average, and gave an order to 10 of 11 that really have none. Its competing phases and elements may have used any of our builds. Put on one zero, their energies agreed within 0.13 meV per atom in nine of ten, but about one magnetic run in fifty ended in another state."}, "notes": ["The moments are spins alone, and a site's is that within a sphere whose radius is about 0.4 of its atom's shortest bond.", "A label such as I3 counts that element's sites, in the structure's order.", "The values with spin–orbit coupling rest on a further run, with no atom moved and the spins started along c. All the others leave it out.", "In our tests on five chlorides and bromides, the gap in r²SCAN with a U was up to 1.5 eV too narrow.", "With spin–orbit coupling a gap in r²SCAN+U+rVV10 is usually too narrow, so it needn't be nearer the real one than the gap without."], "caution": "Some of these results are doubtful; see the notes after them.", "values": {"magnetic_order": "antiferromagnetic", "kind_of_order_is_decided_in_this_method": false, "net_moment_μB_per_formula_unit": 0.0, "site_moments_μB": {"Cu": [0.25, -0.25], "Fe": [3.72, -3.72], "I3": [0.12, -0.12], "Br": [0.16, -0.16]}, "with_spin_orbit": {"sizes_of_spin_moments_μB": {"Cu": 0.23, "Fe": 3.71, "Br": 0.15}}, "without_it_on_the_same_k_points": {"sizes_of_spin_moments_μB": {"Cu": 0.25, "Fe": 3.72, "Br": 0.16}}, "list_of_orders": [{"order": "parallel spins", "energy_meV_per_magnetic_atom": 0}, {"order": "spins opposed in all of the Fe–Fe pairs at 6.13 Å and none at 6.41 Å", "energy_meV_per_magnetic_atom": 6.6}, {"order": "spins opposed in 2/3 of the Fe–Fe pairs at 6.13 Å and 2/3 at 6.41 Å", "energy_meV_per_magnetic_atom": 16.8}, {"order": "the ground state's order (spins opposed in 1/3 of the Fe–Fe pairs at 6.13 Å and 2/3 at 6.41 Å)", "energy_meV_per_magnetic_atom": 20}]}, "structure": {"cell": {"a": 6.863, "b": 6.99, "c": 9.642, "alpha": 92.87, "beta": 93.68, "gamma": 116.05}, "sites": [["Cu", "1a", 0, 0, 0], ["Fe", "2i", 0.3341, 0.6745, 0.7382], ["I", "2i", 0.0142, 0.3159, 0.174], ["I", "2i", 0.3186, 0.9833, 0.1628], ["I", "2i", 0.3231, 0.3272, 0.8106], ["Br", "2i", 0.3172, 0.6901, 0.5013]], "relaxed_in": "r²SCAN+U+rVV10 (U = 3 eV on Cu and 2.5 eV on Fe)", "starting_structure": "a calculated one from the Alexandria database"}, "ground_state": {"method": "r²SCAN+U+rVV10", "program": "dft", "energy_above_hull_meV_per_atom": 172}, "notes_on_the_results": {"notes": ["By their coarse meshes of k-points, the list's energies can be several meV off.", "The crystal's relaxation began in space group P-3 with 11 atoms in the primitive cell, and didn't keep that symmetry.", "The magnetic order is undecided, since the states that were compared may fill their orbitals differently. The values are for the one that ends lowest. Spins are parallel out to 6.20 Å, and opposed in all of the Fe–Fe pairs at 6.43 Å and in all at 6.84 Å. With its spins parallel, the net moment is 9.00 μB per formula unit, which counts the spin outside the spheres too.", "This is the lowest state found from 13 collinear starts. The list's distances and energies, per Fe, are from rougher runs with fewer k-points, on the structure relaxed from parallel spins. With the two compared states relaxed and with the full k-points, this state lies 57 meV per Fe below parallel spins. The list leaves out further states, from +29 up.", "This order ends lower than in the list, after a relaxation that strains the crystal by up to 8.2% and shifts atoms by up to 0.24 Å.", "The starting structure's symmetry leaves electrons in a partly filled degenerate level, which this order's lower symmetry splits. Parallel spins weren't found with it split alike, so the difference between the two isn't a coupling of spins alone.", "The spins lie far apart for so large a coupling. So the final difference probably comes from a distortion or a state that only one of the orders reached.", "The electrons with a U may settle in several states, and this is the lowest that a search found in this cell.", "The ground state's band edges weren't searched for again with spin–orbit coupling, so its gap with that may be too wide."]}}